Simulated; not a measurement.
{"formula": "K3TlCl4", "space_group": "I4/mmm", "property": "relaxed structure and formation energy", "method": {"name": "r²SCAN+rVV10", "program": "our DFT code"}, "notes": ["A learned potential took the relaxation's first steps, and DFT finished it. No distortion of lower symmetry was looked for, except any that an order of spins or orbitals brings, so the crystal may be unstable against one.", "The values with spin–orbit coupling rest on a further run, with no atom moved. All the others leave it out. In our tests on six compounds, our DFT code and VASP differed by 0.01 eV per atom on average in the coupling's effect on the formation energy.", "The hull is built from a list of measured and predicted phases of these elements, in the same method. Most of those were relaxed by a learned potential and then loosely by DFT, which in a few left the potential's cell as it was.", "Without spin–orbit coupling, which lowers free atoms of Tl, Pb, Bi and Po, the cohesive energy is too high.", "A label such as K1 counts that element's sites, in the structure's order.", "The formation energy is relative to bcc K, hcp Tl and Cl₂ molecules.", "Without spin–orbit coupling, the gap in r²SCAN+rVV10 of a halide of Tl or Pb is typically about 10% too narrow.", "With spin–orbit coupling a gap in r²SCAN+rVV10 is usually too narrow, so it needn't be nearer the real one than the gap without."], "values": {"formation_energy_eV_per_atom": -2.01, "energy_above_hull_meV_per_atom": 9, "cohesive_energy_eV_per_atom": 3.31, "band_gap_eV": 3.91, "gap_is_direct": false, "least_direct_gap_eV": 3.93, "density_g_per_cm3": 3.12, "volume_Å3_per_atom": 30.83, "magnetic_order": "none", "formation_energy_with_spin_orbit_eV_per_atom": -1.989, "band_gap_with_spin_orbit_eV": 3.28, "least_direct_gap_with_spin_orbit_eV": 3.28, "dimensions_of_bonding": 3, "is_polar": false, "nearest_neighbours_Å": {"K–Cl": 3.08, "Tl–Cl": 3.13}, "neighbours": {"K1": "6 Cl (2 at 3.08 and 4 at 3.13 Å) [KCl₆ octahedron]", "K2": "6 Cl at 3.14 Å [KCl₆ octahedron]", "Tl": "6 Cl (4 at 3.13 and 2 at 3.19 Å) [TlCl₆ octahedron]", "Cl1": "4 K (2 at 3.13 and 2 at 3.14 Å) and 2 Tl at 3.13 Å", "Cl2": "5 K (1 at 3.08 and 4 at 3.14 Å) and 1 Tl at 3.19 Å"}, "lowest_mixture_of_other_formulas": [{"formula": "KCl", "space_group": "Fm-3m", "share_of_atoms": 0.75, "formation_energy_eV_per_atom": -2.288, "structure_is_from": "the Materials Project"}, {"formula": "TlCl", "space_group": "Pm-3m", "share_of_atoms": 0.25, "formation_energy_eV_per_atom": -1.214, "structure_is_from": "the Materials Project"}], "energy_above_that_mixture_meV_per_atom": 9}, "structure": {"cell": {"a": 6.27, "c": 12.548}, "sites": [["K", "2a", 0, 0, 0], ["K", "4d", 0, 0.5, 0.25], ["Tl", "2b", 0, 0, 0.5], ["Cl", "4c", 0, 0.5, 0], ["Cl", "4e", 0, 0, 0.2455]], "relaxed_in": "r²SCAN+rVV10", "before_relaxation": {"source": "a guess, made by putting other elements into another crystal's structure, and relaxing or resizing it with learned potentials", "space_group": "I4/mmm", "cell": {"a": 6.335, "c": 12.675}, "sites": [["K", "2a", 0, 0, 0], ["K", "4d", 0, 0.5, 0.25], ["Tl", "2b", 0, 0, 0.5], ["Cl", "4c", 0, 0.5, 0], ["Cl", "4e", 0, 0, 0.2455]]}}, "notes_on_the_results": {"notes": ["Through its 6 Cl, Tl shares corners with 4 Tl (Tl–Cl–Tl 180°). That count leaves out K.", "Learned potentials relaxed some other structures of this formula and put them higher, and DFT didn't calculate them. The nearest is in space group Pmmn, and is estimated to lie about 80 meV per atom higher.", "The relaxed crystal is itself among the listed phases, one built by analogy with a form of K₃TlBr₄.", "No moments survive from a start with parallel spins.", "The band gap is indirect, from the zone-boundary point k = (0.5, 0.5, 0.5) to the zone-boundary point k = (0.5, 0.5, 0). At their nearest, the two edges' k-points lie 0.25 Å⁻¹ apart. The least direct gap lies at the zone-boundary point k = (0.5, 0.5, 0). Here k is in the reciprocal axes of the conventional cell."], "on_the_method": {"known_error": "On compounds with a large volume per atom in our tests, it missed measured formation enthalpies by 0.06 eV per atom and volumes by 1.7% on average. Its competing phases and elements may have used any of our builds. Put on one zero, their energies agreed within 0.13 meV per atom in nine of ten, but about one magnetic run in fifty ended in another state."}}, "run_times": {"relaxation_and_ground_state": ["The learned potential PET-MAD, first guess at the structure, which DFT may not use (8 atoms): 12 s on 4 vCPUs (AMD EPYC).", "Our DFT code, r²SCAN+rVV10 single point, 2 runs (8 atoms): 8 s (32 k-points) and 12 s (36 k-points, spin-polarised) on 4 vCPUs (Intel Xeon).", "Our DFT code, r²SCAN+rVV10 relaxation (8 atoms, 36 k-points, 6 steps): 15 s on 4 vCPUs (Intel Xeon).", "Our DFT code, r²SCAN+rVV10 relaxation (8 atoms, 147 k-points, 2 steps): 6 s on 16 vCPUs (AMD EPYC).", "Our DFT code, r²SCAN+rVV10 single point with band energies, 2 runs (8 atoms, 36 k-points): 12 s (bands at 18 k-points) and 15 s (bands at 41 k-points) on 4 vCPUs (Intel Xeon).", "Our DFT code, r²SCAN+rVV10+SOC single point with band energies, 2 runs (8 atoms, 32 k-points): 4 s (bands at 9 k-points) and 11 s (with a search for the band edges over many further k-points) on 16 vCPUs (AMD EPYC).", "Together these used 11 vCPU-minutes."]}}